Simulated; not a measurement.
{"fragment": "Ti(CH3NCH2)(N(CH3)2)Cl2", "formula": "TiC4H11N2Cl2", "face": "C54-TiSi₂(131)", "about": "Part of a network of reactions for the thermal atomic layer deposition of TiSi2 on itself. The slab was cut from the crystal at rev-vdW-DF2's lattice (a = 4.805, b = 8.267, c = 8.541 Å), and is 7.5 Å thick, with its lowest 50% of atoms held and Si and Ti outermost. In rev-vdW-DF2 its surface energy is 10% above that of the lowest face that was tried, (111), at chemical potentials midway between those of the film's equilibria with its two neighbouring solids. In rev-vdW-DF2's tests of this slab with Cl, CO and an adatom, a finer k-mesh than the energies' moved an energy of adsorption by up to 0.01 eV (0.8%), a wider cell (where the site was the same) by 0.008 eV (0.5%), and more held layers by 0.01 eV (0.7%), where the percentages are of those energies' mean size. By rev-vdW-DF2's static energies this ending would take up more Si even at the film's Si-poor limit, so a lone fragment here binds to a face that would probably be partly covered. The film is taken to be this form of the crystal, though it may grow in another, or be amorphous.", "method": "Plane-wave PAW DFT. rev-vdW-DF2 made the structures and vibrations, from starts that learned potentials proposed, and r²SCAN+rVV10, optB88-vdW and RPBE are single points on those structures. optB88-vdW is close kin to rev-vdW-DF2, so their agreement shows little, and RPBE has no dispersion, so it binds large fragments too weakly. A star marks what is adsorbed. Each fragment is alone in its cell on a clean face, where a film that grows is crowded and rough. Energies are electronic, with no zero-point energy unless they say so. The slab is Ti24Si48, with its lowest 36 atoms held, in a cell of 1.11 nm² by 25 Å, with a dipole correction. Its k-mesh is 2×2 shifted for structures and 3×3 shifted for energies, which are extrapolated from a Gaussian smearing of 0.2 eV. Each energy had a search for lower electronic states. rev-vdW-DF2's also tested for a magnet, and the other methods have spin only where it found one. Free molecules and solids were relaxed in rev-vdW-DF2 too, in cells and meshes of their own, and each method has one cutoff for them and the slab. Atoms count as bonded within 1.22 times the sum of their covalent radii plus 0.1 Å, and hollows of different stacking aren't told apart. Wavenumbers are with the slab held still, so by the reduced mass the stretch of a bond to one of its atoms is too low, by up to about half where that atom is much the lighter.", "search": "The learned potential PET-MAD relaxed 112 starts, which were made by docking it at random sites. It then tried 96 changes to the lowest. Another learned potential relaxed 144 more starts. DFT relaxed 5 of the proposed structures.", "known_errors": ["Against 9 binding energies of H, O and small molecules on Ru, Rh and Ir, derived from measurements, the mean absolute error was 0.33 eV (29% of the mean size) in rev-vdW-DF2, 0.49 (43%) in r²SCAN+rVV10, 0.33 (29%) in optB88-vdW and 0.29 (25%) in RPBE. In rev-vdW-DF2, all of them were too strong. RPBE's error is mostly that of NH₃ and two alkanes, which it binds too weakly or not at all. In rev-vdW-DF2, 7 differences between them of over 0.2 eV (0.61 on average) were 25% off, and 100% had the right sign. So rev-vdW-DF2 missed our pass mark (0.2 eV and 25%, with differences under 50% off and 85% right in sign). Trends between faces are barely tested. No measured case had a halogen, a precursor or a large ligand, or was on Mo or a compound.", "In all 26 whole reactions that were checked against tabulated enthalpies (of metal halides, carbonyls and RuO₄), all four methods put the way from the gaseous precursor to the film too far uphill, by a mean 1.6 to 1.9 eV a molecule (47% to 57% of the mean size). Their spread doesn't show this error, and how it's shared among the steps is unknown.", "A random 75 early fragments were searched again, about three times as hard and from another seed. In rev-vdW-DF2 that found a state over 0.1 eV lower (3% of a mean formation energy) in 6 of them, by at most 0.8 eV. The larger ones among them had had about 50 to 65 starts on PET-MAD, where later ones have 112."], "first_starts_that_became_something_else_on_PET-MAD": {"Ti(CH3NCH2)(N(CH3)2)Cl* + Cl*": 29, "Ti(CH3NCH2)Cl2* + N(CH3)2*": 3, "Ti(N(CH3)2)Cl* + CH3NCH2* + Cl*": 1, "Ti(N(CH3)2)Cl2* + CH3NCH2*": 1}, "formation_energy_eV": {"reaction": "Ti(solid) + 4 CH4(g) + 2 NH3(g) + 2 HCl(g) → Ti(CH3NCH2)(N(CH3)2)Cl2* + 6.5 H2(g)", "rev-vdW-DF2": -3.13, "r²SCAN+rVV10": -3.03, "optB88-vdW": -3.45, "RPBE": 0.27, "range": "3.72 eV, 151% of their mean size (0.42 eV without RPBE)", "signs": "differ, but only by RPBE's"}, "in_rev-vdW-DF2": {"bonded": "Ti to 2 Si and 3 Ti; C to 1 Si; N to 1 Ti (×2); C to 1 Ti; Cl to 1 Ti", "bonds_to_the_slab_Å": {"Ti1–Si(s)": [2.6, 2.64], "Ti1–Ti(s)": [3.04, 3.14, 3.3], "C2–Si(s)": [1.95], "N5–Ti(s)": [2.22], "C10–Ti(s)": [2.56], "N14–Ti(s)": [2.04], "Cl19–Ti(s)": [2.37]}, "own_bonds_Å": {"Ti1–N5": 2.12, "C2–N5": 1.48, "N5–C6": 1.48, "Ti1–N14": 2.21, "C10–N14": 1.46, "N14–C15": 1.47, "Ti1–Cl19": 2.45, "Ti1–Cl20": 2.32}, "bader_charge_e": -1.19, "bader_charges_e": {"Ti1": 1.66, "C2": -0.32, "N5": -1.12, "C6": 0.29, "C10": 0.26, "N14": -1.16, "C15": 0.29, "Cl19": -0.64, "Cl20": -0.61}, "work_function_eV": {"clean": 4.38, "with_it": 4.65}, "d_band_centre_of_the_bonded_atoms_when_clean_eV": 1.04, "largest_move_of_a_slab_atom_Å": 0.25, "poses_and_their_eV_above_it_on_the_structures_mesh": [["Ti to 2 Si and 3 Ti; C to 1 Si; N to 1 Ti (×2); C to 1 Ti; Cl to 1 Ti", 0.0], ["Ti to 2 Si and 2 Ti; C to 1 Si and 1 Ti; H to 1 Ti; N to 1 Si; C to 1 Ti; N to 1 Ti; Cl to 1 Ti", 0.04], ["Ti to 3 Si and 2 Ti; C to 1 Si; N to 1 Si; C to 1 Ti; N to 1 Ti; Cl to 1 Ti", 0.11], ["Ti to 2 Si and 3 Ti; C to 1 Si and 1 Ti; H to 1 Ti; N to 1 Si; N to 1 Ti; Cl to 1 Ti", 0.21], ["Ti to 2 Si and 3 Ti; C to 1 Si and 1 Ti; N to 1 Ti (×2); C to 1 Ti; Cl to 1 Ti", 0.34]], "structure_Å": "Ti1 0.00 0.00 1.80; C2 2.03 -2.29 1.76; H3 1.06 -2.74 2.04; H4 2.75 -2.60 2.54; N5 1.95 -0.81 1.68; C6 2.95 -0.24 2.62; H7 3.96 -0.62 2.37; H8 2.96 0.85 2.56; H9 2.70 -0.54 3.65; C10 -2.87 -1.26 2.57; H11 -3.88 -1.02 2.96; H12 -2.28 -1.78 3.35; H13 -3.01 -2.03 1.76; N14 -2.19 -0.08 2.05; C15 -2.55 1.13 2.82; H16 -3.64 1.28 2.79; H17 -2.08 2.02 2.38; H18 -2.23 1.03 3.87; Cl19 0.73 2.27 2.36; Cl20 0.02 -0.73 4.00; Si(s) -0.54 0.75 -0.67; Ti(s) 1.98 -0.36 -0.49; Ti(s) 1.05 2.59 0.04; Ti(s) -2.59 -0.58 0.12; Si(s) -0.25 -1.70 -0.15; Si(s) 2.57 -2.99 0.02"}, "run_times": ["a search for a fragment's poses with the learned potential PET-MAD (92 atoms): 982 s on 16 vCPUs (AMD EPYC).", "relaxations with a learned potential, and not DFT (92 atoms): 21 s on one shared H100.", "rev-vdW-DF2 relaxation of a slab, 6 runs (72 to 92 atoms): 31 to 501 s each on 16 vCPUs (AMD EPYC, Intel Xeon).", "rev-vdW-DF2 single point on a slab, with a search for lower electronic states, 4 runs (72 to 92 atoms): 14 to 1,212 s each on 16 vCPUs (AMD EPYC, Intel Xeon).", "r²SCAN+rVV10 single point on a slab, with a search for lower electronic states, 2 runs (72 to 92 atoms): 104 to 132 s each on 16 vCPUs (AMD EPYC).", "optB88-vdW single point on a slab, with a search for lower electronic states, 2 runs (72 to 92 atoms): 31 to 72 s each on 16 vCPUs (AMD EPYC, Intel Xeon).", "RPBE single point on a slab, with a search for lower electronic states, 2 runs (72 to 92 atoms): 32 to 40 s each on 16 vCPUs (AMD EPYC, Intel Xeon).", "rev-vdW-DF2 force constants of an adsorbate by finite differences in the DFT code, 4 runs (92 atoms): 297 to 590 s each on 16 vCPUs (AMD EPYC, Intel Xeon)."]}